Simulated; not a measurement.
{"formula": "CuBSe2", "space_group": "Pna2_1", "property": "point defect", "of": {"defect": "Cu vacancy"}, "method": {"name": "r²SCAN supercell at one k-point, searched from several starting structures in PBEsol, corrected for its size, and set against HSE06's band edges", "program": "VASP 6.6.1, with our DFT code for the band edges and the permittivity, and pydefect 0.10.1 for the correction"}, "notes": ["Charges from +1 to −1 were calculated, in a supercell of 64 atoms whose images lie 11.3 Å apart. There, at one mean-value k-point, away from Γ, VASP relaxed six defect structures with PBEsol, and then, with r²SCAN, the best at each charge that the defect held. A relaxation stops, often at its first step in the second functional, once it is predicted to gain under 4 meV more in the first or 8 meV in the second, and that gain is counted. One that runs out of steps may have up to 50 meV left. The size correction (after Kumagai and Oba) uses a static permittivity of 9.3 to 9.8 by axis.", "The remaining notes are on the crystal's structure and ground state.", "r²SCAN puts Cu's and Ag's filled d levels too high, so such a compound's gap is typically 0.6 to 1.1 eV too narrow, and can close."], "caution": "Some of these results are doubtful; see the notes after them.", "values": {"host_band_gap_eV": 2.6, "stable_charges": [0, -1], "transition_levels": [{"charges": "0/-1", "above_valence_band_eV": 0.07, "below_conduction_band_eV": 2.54, "kind": "shallow acceptor"}], "formation_energy_with_fermi_level_at_valence_band_top_eV": {"0": 0.33, "-1": 0.4}, "formation_energy_with_fermi_level_in_mid_gap_eV": -0.91, "growth_for_these_energies": {"favours_the_defect": "most", "chemical_potentials_from_elements_at_0_K_eV": {"Cu": -0.33}, "in_equilibrium_with": ["the phases into which the crystal would decompose, in its place", "solid BSe from our own calculations", "solid Cu₃BSe₄ from Alexandria", "solid BSe₂ from the Materials Project"]}, "opposite_growth": {"chemical_potentials_from_elements_at_0_K_eV": {"Cu": -0.13}, "in_equilibrium_with": ["the phases into which the crystal would decompose, in its place", "solid BSe from our own calculations", "solid Cu₃BSe₄ from Alexandria", "solid B₇Se₃ from our own calculations"], "adds_to_formation_energy_eV": 0.21}}, "structure": {"cell": {"a": 6.137, "b": 7.381, "c": 5.986}, "sites": [["Cu", "4a", 0.0876, 0.1257, 0], ["B", "4a", 0.0647, 0.6266, 0.0084], ["Se", "4a", 0.0577, 0.6044, 0.6558], ["Se", "4a", 0.1072, 0.144, 0.607]], "relaxed_in": "r²SCAN", "starting_structure": "a calculated one from the Alexandria database"}, "ground_state": {"method": "r²SCAN", "program": "our DFT code", "energy_above_hull_meV_per_atom": 44, "magnetic_order": "none"}, "notes_on_the_results": {"notes": ["Aligned by the mean electrostatic potential, HSE06's valence-band top lies 0.55 eV below r²SCAN's, and its conduction-band bottom 0.19 eV above r²SCAN's, whose gap is 1.86 eV with the supercell's settings. Unless it is said below, a deep level stays put while those edges move, so its depth changes by that edge's shift.", "The level (0/−1) is shallow: no deeper state of its hole was found by a search that began in PBEsol, and a hydrogen-like model with a calculated band mass of 0.45 free-electron masses binds it by roughly 0.068 eV.", "At a charge of −1, its 4 nearest Se (at first 2.36 to 2.41 Å away) move about 0.1 Å inwards.", "These energies put the crystal 44 meV per atom above its competing phases of other formulas, so it is taken as level with them, which narrows the chemical potentials' range or fixes them.", "With the Fermi level less than 2.21 eV below the conduction-band bottom its energy is below zero, so it would form until it had pushed the Fermi level back.", "HSE06 often makes so wide a gap too narrow, by a few tenths of an eV or, in the widest, by over 2 eV, so levels may lie further from one edge or both than is given, and one just inside the true gap may be missed. The edges' error also passes into the formation energies of charged states, and of those with a shallow or localised carrier.", "Another form of this crystal is 2 meV per atom lower, so this one may be unstable to a distortion that this supercell can't hold."], "on_the_method": {"known_error": "This sort of defect wasn't checked systematically, but donors' levels deeper than 0.1 eV were 0.4 eV from measured ones on average, and anion vacancies' 0.6 eV; formation energies were 0.5 eV off for Schottky and Frenkel pairs, nearly all in halides, and a like calculation of neutral oxygen vacancies was 0.8 eV off."}}, "run_times": {"this_property": ["Our DFT code, r²SCAN single point (16 atoms, 36 k-points): 13 s on 4 vCPUs (AMD EPYC).", "Our DFT code, HSE06 single point with band energies (16 atoms, 32 k-points, bands at 4 k-points): 2.3 min on 16 vCPUs (AMD EPYC).", "Our DFT code, r²SCAN single point with band energies (16 atoms, 64 k-points, bands at 4 k-points): 21 s on 4 vCPUs (AMD EPYC).", "Our DFT code, r²SCAN DFPT Γ-point phonons, permittivity and Born charges with their ground state (16 atoms, 72 k-points, further k-points of its own for the field's response): 2.1 min on 16 vCPUs (AMD EPYC).", "pydefect, finite-size charge corrections, 5 runs: 2 s each on 4 vCPUs (AMD EPYC), summing to 10 s.", "Its runs, timed or not, include those on the perfect crystal, and any on an element, but not those behind its hull of competing phases."]}}